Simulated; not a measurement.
{"material": "5 layers of MoSe₂, stacked as AbA CaC AbA BcB CaC", "series": ["5 layers of MoSe₂: the stacking changes"], "method": "Plane-wave PAW DFT in VASP, with static nuclei and a dipole correction, for a free-standing stack. It's relaxed in r²SCAN+rVV10 at 380 eV and 12×12 k-points, and again in each of rev-vdW-DF2, optB86b-vdW and LDA, on that method's own lattice. The lattice is the lone layer's. HSE06-D3(BJ) gives single points on the r²SCAN+rVV10 structures, at 350 eV and 6×6 k-points. Levels are generalised Kohn–Sham ones, on the mesh and the lines of symmetry, or for HSE06 on its mesh and at the main method's edges and valleys. Spin–orbit coupling is left out unless it's named, and starts with spin were tried in r²SCAN+rVV10. Each layer's type of structure is assumed, and it may never have been made in that form. The stacking is chosen, and keeps its threefold symmetry. It needn't be the lowest. The FFT grids are set by hand, so that compared runs share them, and VASP warns wherever one is under its accurate size.", "definitions": "A stacking's letters are its planes' sites from the bottom, with capitals for the anions and a space between layers. Two layers are parallel if the sites run the same way from the first plane of each to its second. The binding energy is against the layers alone on the same lattice, per area of one interface, and a spacing is between the facing planes of atoms. The potential's step is the electrostatic potential in the vacuum above less that below, and so is positive where the dipole points up. An electron's vacuum level is that much higher below than above. The polarisation is the dipole per area, which is ε₀ times the step. The moved electrons are those that cross the middle of a gap as the layers are put together.", "known_errors": ["Against measurements, r²SCAN+rVV10's mean absolute error, as a share of their mean, is 16% for the steps of BN's and four dichalcogenides' parallel stacks of 2 to 6 layers (chiefly Wang et al., arXiv:2108.07659, and Cao et al., arXiv:2407.20303; 14 values, mostly too low; 18% in changes between like cases, with 13 of 16 the right way; mark met); 0.3% for hexagonal layers' lattice constants, against their bulk crystals' (11 values, mostly too high; 2.2% in changes between like cases, with 53 of 53 the right way; mark met); 1.6% for the distances between layers' middles, against their bulk crystals' (13 values, mostly too high; 3.4% in changes between like cases, with 67 of 67 the right way; mark met). The marks are our own, and were set beforehand.", "r²SCAN+rVV10's steps are 10% off measured ones in bilayers and 20% in thicker stacks, for BN and dichalcogenides. It puts MoS₂'s above those of WS₂, MoSe₂ and WSe₂, where the one study of all four puts it lowest.", "The LDA has no long-range dispersion. Its binding energies in an early sample of bilayers differ from r²SCAN+rVV10's by 34% (144 cases, mostly below, and 50% at worst).", "Band edges and gaps weren't checked against measurements. These methods' gaps, HSE06's included, are usually under a free layer's quasiparticle gap."], "layers": [{"layer": "MoSe₂", "structure": "trigonal prismatic (H)", "r²SCAN+rVV10": {"own_lattice_constant_A": 3.302, "strain_percent": 0.0, "size_of_its_own_step_V": 0.0}}], "each_layer_against_the_one_below": ["parallel", "parallel", "parallel", "parallel"], "lattice_constant_A": {"r²SCAN+rVV10": 3.302, "rev-vdW-DF2": 3.294, "optB86b-vdW": 3.291, "LDA": 3.244}, "binding_energy_meV_per_A2": {"r²SCAN+rVV10": 21.73, "LDA": 12.86}, "spacings_from_the_bottom_A": {"r²SCAN+rVV10": [3.25, 3.245, 3.243, 3.249], "rev-vdW-DF2": [3.156, 3.156, 3.155, 3.155], "optB86b-vdW": [3.169, 3.17, 3.168, 3.168], "LDA": [3.042, 3.049, 3.047, 3.039]}, "potential's_step_mV": {"r²SCAN+rVV10": -99.8, "rev-vdW-DF2": -109.4, "optB86b-vdW": -104.9, "LDA": -137.1, "HSE06-D3(BJ)": -96.4}, "methods_agree_on_its_sign": "yes", "polarisation_pC_per_m": {"r²SCAN+rVV10": -0.884, "rev-vdW-DF2": -0.969, "optB86b-vdW": -0.929, "LDA": -1.214, "HSE06-D3(BJ)": -0.854}, "rise_of_the_mean_potential_at_the_atoms_from_each_layer_to_the_next_mV": {"r²SCAN+rVV10": [54.2, -48.0, -50.0, -55.9], "rev-vdW-DF2": [61.2, -52.5, -54.7, -63.3], "rev-vdW-DF2 with spin–orbit coupling": [61.0, -52.5, -54.7, -63.1], "optB86b-vdW": [57.9, -50.2, -52.5, -60.1], "LDA": [78.3, -65.6, -68.3, -81.3], "HSE06": [53.2, -46.6, -48.3, -54.6]}, "electrons_moved_up_across_each_gap_1e12_per_cm2": {"r²SCAN+rVV10": [-1.59, 1.54, 1.52, 1.58]}, "gap_eV": {"r²SCAN+rVV10": 1.071, "rev-vdW-DF2": 0.879, "rev-vdW-DF2 with spin–orbit coupling": 0.856, "optB86b-vdW": 0.908, "LDA": 0.776, "HSE06": 1.489}, "valence_and_conduction_edges_against_the_vacuum_above_eV": {"r²SCAN+rVV10": [-5.302, -4.232], "rev-vdW-DF2": [-5.304, -4.424], "rev-vdW-DF2 with spin–orbit coupling": [-5.287, -4.431], "optB86b-vdW": [-5.267, -4.359], "LDA": [-5.273, -4.496], "HSE06": [-5.499, -4.01]}, "their_places": {"r²SCAN+rVV10": ["Γ, with 1%, 8%, 28%, 46% and 17% on the layers from the bottom", "0.56 of the way from Γ to K, with 14%, 41%, 31%, 12% and 2% on the layers from the bottom"], "rev-vdW-DF2 with spin–orbit coupling": ["Γ, with 0%, 5%, 25%, 49% and 20% on the layers from the bottom", "0.56 of the way from Γ to K, with 14%, 42%, 30%, 12% and 2% on the layers from the bottom"], "HSE06": ["Γ, with 1%, 9%, 30%, 44% and 16% on the layers from the bottom", "0.56 of the way from Γ to K, with 13%, 40%, 31%, 13% and 3% on the layers from the bottom"]}, "r²SCAN+rVV10_structure": {"cell_A": [[2.8598, -1.6511, 0.0], [2.8598, 1.6511, 0.0], [0.0, 0.0, 44.0]], "fractional_positions": {"Se": "0.0000 0.0000 0.1636; 0.0000 0.0000 0.2391; 0.6667 0.6667 0.3130; 0.6667 0.6667 0.3885; 0.0000 0.0000 0.4623; 0.0000 0.0000 0.5378; 0.3333 0.3333 0.6115; 0.3333 0.3333 0.6870; 0.6667 0.6667 0.7608; 0.6667 0.6667 0.8363", "Mo": "0.3333 0.3333 0.2014; 0.0000 0.0000 0.3508; 0.3333 0.3333 0.5000; 0.6667 0.6667 0.6492; 0.0000 0.0000 0.7986"}}, "run_times": ["r²SCAN+rVV10 relaxation in VASP, 3 runs (3 atoms): 43 to 157 s each on 8 vCPUs (AMD EPYC).", "r²SCAN+rVV10 relaxation in VASP (15 atoms): 851 s on 16 vCPUs (AMD EPYC).", "r²SCAN+rVV10 single point and bands in VASP (15 atoms): 436 s on 32 vCPUs (Intel Xeon).", "rev-vdW-DF2 relaxation in VASP, 2 runs (3 atoms): 66 to 89 s each on 8 vCPUs (AMD EPYC).", "rev-vdW-DF2 relaxation in VASP (15 atoms): 495 s on 16 vCPUs (AMD EPYC).", "rev-vdW-DF2 single point and bands in VASP (15 atoms): 161 s on 16 vCPUs (AMD EPYC).", "rev-vdW-DF2 single point and bands with spin–orbit coupling in VASP (15 atoms): 1,092 s on 32 vCPUs (AMD EPYC).", "optB86b-vdW relaxation in VASP, 2 runs (3 atoms): 65 to 77 s each on 8 vCPUs (AMD EPYC).", "optB86b-vdW relaxation in VASP (15 atoms): 466 s on 16 vCPUs (AMD EPYC).", "optB86b-vdW single point and bands in VASP (15 atoms): 233 s on 16 vCPUs (AMD EPYC).", "LDA relaxation in VASP, 2 runs (3 atoms): 22 to 33 s each on 8 vCPUs (AMD EPYC, Intel Xeon).", "LDA relaxation in VASP (15 atoms): 491 s on 16 vCPUs (AMD EPYC).", "LDA single point and bands in VASP (15 atoms): 415 s on 16 vCPUs (AMD EPYC).", "r²SCAN+rVV10 single points with spin in VASP (15 atoms): 704 s on 16 vCPUs (AMD EPYC).", "r²SCAN+rVV10 single points of the layers, together and alone, in VASP (15 atoms): 689 s on 16 vCPUs (AMD EPYC).", "HSE06-D3(BJ) single point in VASP (15 atoms): 1,222 s on 32 vCPUs (AMD EPYC)."]}